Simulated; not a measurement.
{"formula": "Mn2V3Sb(PO4)6", "space_group": "P1", "property": "Mössbauer parameters", "of": {"nucleus": "121Sb"}, "method": {"name": "r²SCAN", "program": "dft", "known_error": "In our tests its isomer shifts missed 16 measured ones by 0.5 mm/s on average, and its quadrupole couplings missed 83 measured ones of various elements, three of them Sb's, by 10% in the median."}, "notes": ["The parameters are for atoms at rest. Velocities are for the γ ray of 37.13 keV. They are calculated without the U, on the structure and in the magnetic order that r²SCAN+U gave. The coupling is eQVzz, for the ground level's tabulated quadrupole moment Q of −543 mb (Stone, IAEA, INDC(NDS)-0833, 2021).", "The hyperfine field rests on the calculated magnetic order, leaves out its orbital and dipolar parts, and isn't given as a value. At Sb in Pd₂MnSb it was 15% too large (Phys. Rev. C 13, OSTI 7362589).", "The isomer shift is against InSb, from the density at the nucleus by a straight line that is fitted to the measured shifts of 16 sites. In our tests that line put InSb itself at +0.47 mm/s, and not at zero. How well it ranks similar crystals hasn't been tested.", "Spin–orbit coupling is left out, which can move the gradients at and beside Sb. In our tests it moved some heavy elements' by next to nothing, and Bi's in Bi₂Se₃ by over half.", "The gradients are those of the magnetic state, whose order, uneven filling of the orbitals or slight distortion can give a site a gradient or an asymmetry that the structure's symmetry forbids.", "The remaining notes are on the crystal's structure and ground state.", "In our tests on oxides, the gap in r²SCAN with a U missed measured ones by 0.5 eV on average, and was about as often too wide as too narrow.", "r²SCAN+U can choose the wrong magnetic order, or give one to a crystal that really has none.", "With a U, an order of the d orbitals can distort a crystal far more than it really does."], "caution": "The crystal's structure or ground state is in some doubt; see the notes after the results.", "structure": {"cell": {"a": 8.571, "b": 8.586, "c": 8.588, "alpha": 60.04, "beta": 60.19, "gamma": 89.8}, "sites": [["Mn", "1a", 0, 0, 0], ["Mn", "1a", 0.483, 0.4916, 0.0143], ["V", "1a", 0.071, 0.3556, 0.2843], ["V", "1a", 0.4285, 0.1399, 0.7161], ["V", "1a", 0.5761, 0.8577, 0.2842], ["Sb", "1a", 0.9311, 0.642, 0.713], ["P", "1a", 0.2532, 0.0406, 0.2043], ["P", "1a", 0.254, 0.4547, 0.5008], ["P", "1a", 0.2571, 0.7538, 0.7874], ["P", "1a", 0.7513, 0.5392, 0.4979], ["P", "1a", 0.752, 0.9597, 0.7907], ["P", "1a", 0.7537, 0.2492, 0.2076], ["O", "1a", 0.064, 0.4869, 0.6286], ["O", "1a", 0.0671, 0.8802, 0.4269], ["O", "1a", 0.0688, 0.6922, 0.8143], ["O", "1a", 0.2295, 0.0535, 0.0336], ["O", "1a", 0.2344, 0.2609, 0.6805], ["O", "1a", 0.2341, 0.9126, 0.8235], ["O", "1a", 0.2613, 0.2303, 0.1825], ["O", "1a", 0.2616, 0.4395, 0.3259], ["O", "1a", 0.2689, 0.5877, 0.9652], ["O", "1a", 0.4244, 0.6132, 0.3891], ["O", "1a", 0.429, 0.9986, 0.187], ["O", "1a", 0.4302, 0.8172, 0.5678], ["O", "1a", 0.5678, 0.9864, 0.8176], ["O", "1a", 0.5705, 0.3806, 0.6291], ["O", "1a", 0.5739, 0.1991, 0.4154], ["O", "1a", 0.7393, 0.5602, 0.6782], ["O", "1a", 0.7387, 0.7585, 0.8225], ["O", "1a", 0.7396, 0.4179, 0.0197], ["O", "1a", 0.7637, 0.7349, 0.3272], ["O", "1a", 0.7658, 0.9351, 0.9731], ["O", "1a", 0.7717, 0.0926, 0.1679], ["O", "1a", 0.9293, 0.1105, 0.5743], ["O", "1a", 0.933, 0.5041, 0.381], ["O", "1a", 0.9357, 0.3197, 0.1752]], "relaxed_in": "r²SCAN+U (U = 1.7 eV on Mn and 1 eV on V)", "starting_structure": "a calculated one from the Materials Project"}, "values": {"sites": {"Sb": {"isomer_shift_mm_per_s": 9.49, "quadrupole_coupling_mm_per_s": -0.24, "Vzz_1e21_V_per_m2": 0.55, "asymmetry": 0.8, "Vzz_axis": "at 40° to its shortest bond (to O)", "contact_hyperfine_field_T": null}}}, "ground_state": {"method": "r²SCAN+U", "program": "dft", "energy_above_hull_meV_per_atom": 15, "magnetic_order": "ferrimagnetic", "kind_of_order_is_decided_in_this_method": false}, "notes_on_the_results": {"notes": ["At Sb the calculation gives a contact hyperfine field of +5.6 T, counted as positive along the crystal's net spin moment.", "By Löwdin's projections, Sb's valence shell holds 0.93 s and 1.68 p electrons, of which the p orbital along the axis of Vzz holds 0.56 electrons, and the two across it 0.56 each on average. These counts move charge from anions to cations, so they compare only between sites with like neighbours, and to about 0.03 electron. In our tests an imbalance of under 0.2 electron followed the gradient poorly. In a few test crystals an s electron was worth about −19 mm/s of shift, and a p electron +1.", "The remaining notes are on the crystal's structure and ground state.", "The crystal's structure is within 0.1 Å of space group R3.", "The crystal's relaxation began in space group R3 with 36 atoms in the primitive cell, and didn't keep that symmetry.", "The magnetic order is undecided, since the lowest states are too close to rank with confidence.", "The electrons with a U may settle in several states, and this is the lowest that a search found in this cell."]}, "run_times": {"this_property": ["r²SCAN single point, 3 runs (36 atoms, spin-polarised): from 2.3 min (3×3×3 k-mesh) to 4.9 min (108 k-points) on 16 vCPUs (Intel Xeon), summing to 11 min.", "r²SCAN single point with electric field gradients (36 atoms, 108 k-points, spin-polarised): 3.8 min on 16 vCPUs (Intel Xeon).", "Together these used 4.0 vCPU-hours."]}}